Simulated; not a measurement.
{"material": "amorphous Ta₇₃Al₂₇ oxide", "family": "optical oxide films and glasses", "design": {"base": "Ta", "second": "Al", "second_percent": 27, "third": null, "third_percent": 0, "fourth": null, "fourth_percent": 0}, "nominal_atomic_percent": {"Al": 8.36, "O": 69.04, "Ta": 22.6}, "method": "One cell of this glass, which learned potentials quenched from the melt and DFT then relaxed. One cell's values scatter about the glass's. Springs kept the hot anions from pairing. So fast a quench leaves more disorder than a real glass has, and the composition may really crystallise or unmix. VASP then calculated the cells in r²SCAN+rVV10 at one k-point, without spin. A cell counts as relaxed if no force is over 0.15 eV/Å. A learned potential proposes how the ions follow a strain or a field, and directions in which it slides are pinned. That can leave one cell's modulus a fifth too high. The moduli are Voigt's averages, an upper bound. Neighbours are counted within 1.32 times the cation's usual distance to its three nearest anions, and their means are over the cations. The mean bond length averages each kind of bond's median. The formation energy is from the elements' crystals and molecules, whose runs had their own cutoff and k-meshes, with no correction. The electrons' responses are plain r²SCAN's. The spectrum is of independent electrons on a finer mesh, with the empty bands raised by HSE06's shift. Tauc's line is fitted where α is 30,000 to 200,000 per cm, and no gap is given where it ends well below the cells' lowest transitions. The index is at 633 nm, from ε∞ in a finite field, with that spectrum's dispersion.", "check_against_measurements": {"summary": "Against measurements on dense films and bulk glasses of oxides and oxynitrides, this method's mean error, and its root-mean-square error in a change, were: density 1% low and 5% (45 cases); Young's modulus 18% low and 21% (29 cases); index 1% high and 3% (34 cases); dielectric constant κ 3% low and 37% (76 cases); Tauc gap 13% low and 23% (31 cases, and 1 with no value). Over amorphous materials of all sorts, they were 1% high and 2% for 50 bond lengths, and 1% high and 13% for 53 coordination numbers. No formation energy or thermal conductivity was compared.", "properties": {"density": {"bar": "met", "least_change_taken_as_resolved": "12%"}, "Young's modulus": {"bar": "missed, with an error in a change of 21% (23% among films), against a bar of 11% and 64% for predicting no change", "least_change_taken_as_resolved": "26%"}, "refractive index": {"bar": "missed, with an error in a change of 4.1% among films, against a bar of 3.5% and 19% for predicting no change", "least_change_taken_as_resolved": "7%"}, "dielectric constant κ": {"bar": "missed, with an error in a change of 37% (45% among films), against a bar of 15% and 90% for predicting no change", "least_change_taken_as_resolved": "57%"}, "Tauc gap": {"bar": "missed, with an error in a change of 23%, against a bar of 9% and 39% for predicting no change", "least_change_taken_as_resolved": "26%"}, "mean bond length": {"bar": "missed, with an error in a change of 2.7% among films, against a bar of 2% and 22% for predicting no change", "least_change_taken_as_resolved": "4%"}, "mean coordination number": {"bar": "missed, with an error in a change of 13% (15% among films), against a bar of 10% and 69% for predicting no change", "least_change_taken_as_resolved": "17%"}}}, "atoms_in_the_cell": {"Al": 8, "O": 67, "Ta": 22}, "density_g_per_cm3": 6.919, "youngs_modulus_gpa": 103.323, "mean_coordination": 5.3, "mean_bond_length_angstrom": 1.917, "formation_energy_ev_per_atom": -3.057, "static_dielectric_constant": 16.174, "refractive_index": 2.04, "tauc_gap_ev": 4.586, "bulk_modulus_gpa": 83.945, "shear_modulus_gpa": 39.897, "electronic_dielectric_constant": 4.005, "hse06_gap_between_levels_at_gamma_ev": 4.581, "failures": [], "structure_from_the_learned_potential": {"cubic_cell_side_angstrom": 10.844, "positions_angstrom": {"Al": [[10.808, 1.972, 6.197], [1.082, 9.626, 0.621], [10.836, 6.928, 10.006], [9.085, 3.584, 1.424], [9.564, 8.969, 2.545], [7.997, 5.484, 5.521], [1.634, 7.598, 2.638], [3.789, 10.778, 10.685]], "O": [[3.516, 3.698, 10.658], [2.166, 0.974, 10.437], [6.846, 1.107, 4.813], [5.436, 4.755, 7.048], [1.897, 6.137, 6.167], [10.708, 5.189, 10.118], [1.421, 2.1, 5.169], [0.394, 4.224, 4.055], [1.062, 2.964, 9.813], [3.614, 2.007, 3.566], [1.142, 8.353, 10.274], [0.671, 6.994, 3.928], [4.427, 5.475, 2.203], [1.278, 6.816, 8.542], [2.545, 3.89, 2.298], [9.642, 7.204, 8.572], [6.754, 7.088, 8.318], [10.317, 2.329, 7.809], [5.882, 3.656, 9.564], [5.825, 9.486, 7.583], [1.589, 1.164, 2.193], [5.843, 9.102, 5.197], [8.222, 2.512, 2.574], [9.671, 6.032, 5.586], [10.666, 0.022, 0.341], [5.999, 3.584, 4.326], [3.491, 4.406, 4.902], [9.316, 7.273, 0.214], [4.62, 6.89, 5.28], [5.504, 9.935, 0.196], [10.714, 4.805, 7.529], [6.386, 7.194, 2.719], [4.3, 1.1, 1.17], [9.789, 5.213, 1.876], [2.479, 10.425, 4.331], [7.791, 3.882, 6.214], [8.246, 4.165, 8.759], [7.179, 6.936, 5.853], [9.018, 7.339, 2.944], [8.275, 4.826, 3.913], [9.456, 2.051, 5.091], [2.289, 1.344, 7.644], [10.499, 8.336, 6.395], [6.979, 1.431, 0.093], [4.373, 1.423, 9.526], [3.304, 7.842, 3.07], [8.01, 9.594, 9.56], [2.439, 9.24, 7.125], [5.504, 3.247, 1.776], [0.435, 8.821, 2.044], [6.461, 1.719, 7.467], [4.895, 9.909, 3.019], [8.115, 10.298, 6.585], [4.054, 7.05, 7.695], [9.597, 9.89, 4.018], [10.784, 2.792, 2.036], [8.23, 9.719, 1.635], [0.314, 0.177, 6.33], [4.315, 0.426, 6.144], [3.503, 6.665, 10.343], [7.648, 4.692, 0.978], [3.479, 9.511, 9.507], [9.637, 2.665, 10.766], [6.904, 7.251, 0.124], [1.675, 6.315, 1.399], [3.012, 4.002, 7.826], [2.748, 9.923, 1.222]], "Ta": [[2.843, 7.893, 9.026], [10.18, 5.73, 3.666], [5.046, 8.052, 3.685], [2.458, 10.806, 6.236], [6.693, 3.564, 7.822], [3.163, 5.335, 0.87], [8.037, 7.706, 9.486], [7.223, 10.415, 0.243], [3.603, 5.294, 6.529], [4.487, 3.762, 3.332], [2.76, 2.457, 9.043], [7.911, 6.425, 1.525], [10.083, 3.76, 9.056], [7.848, 2.7, 4.351], [6.189, 0.121, 6.34], [1.434, 2.775, 3.372], [5.753, 7.759, 6.746], [9.74, 9.888, 5.825], [5.36, 2.497, 0.109], [0.536, 1.716, 0.479], [3.414, 0.184, 2.734], [0.239, 6.511, 6.921]]}}, "structure_relaxed_by_dft": {"cubic_cell_side_angstrom": 10.814, "positions_angstrom": {"Al": [[10.777, 1.882, 6.26], [1.133, 9.636, 0.592], [10.793, 6.932, 9.945], [9.073, 3.548, 1.495], [9.589, 9.071, 2.495], [7.892, 5.511, 5.313], [1.641, 7.635, 2.651], [3.819, 10.769, 10.657]], "O": [[3.568, 3.706, 10.612], [2.19, 0.99, 10.416], [6.74, 0.791, 4.671], [5.476, 4.792, 6.915], [1.857, 6.129, 6.17], [10.753, 5.193, 10.09], [1.332, 2.078, 5.145], [0.363, 4.243, 4.031], [1.086, 2.979, 9.798], [3.592, 2.02, 3.569], [1.137, 8.343, 10.242], [0.705, 7.039, 3.965], [4.423, 5.504, 2.241], [1.233, 6.848, 8.481], [2.554, 3.873, 2.253], [9.586, 7.157, 8.52], [6.672, 6.984, 8.37], [10.308, 2.317, 7.85], [5.877, 3.566, 9.39], [5.745, 9.411, 7.666], [1.605, 1.178, 2.174], [5.766, 9.066, 5.272], [8.25, 2.559, 2.777], [9.601, 5.954, 5.518], [10.653, 0.021, 0.303], [5.983, 3.412, 4.33], [3.45, 4.406, 4.847], [9.301, 7.214, 0.204], [4.601, 6.842, 5.286], [5.489, 9.914, 0.195], [10.679, 4.807, 7.494], [6.396, 7.257, 2.759], [4.328, 1.139, 1.176], [9.824, 5.173, 1.859], [2.479, 10.411, 4.341], [7.846, 3.852, 5.958], [8.247, 4.232, 8.622], [7.178, 6.947, 5.885], [9.133, 7.43, 2.834], [8.084, 5.312, 3.598], [9.305, 1.608, 5.325], [2.291, 1.349, 7.624], [10.357, 8.346, 6.301], [6.998, 1.457, 0.058], [4.388, 1.404, 9.495], [3.299, 7.877, 3.076], [7.982, 9.517, 9.528], [2.457, 9.137, 7.115], [5.517, 3.296, 1.754], [0.493, 8.883, 2.042], [6.527, 1.761, 7.248], [4.92, 9.928, 3.042], [8.021, 10.188, 6.624], [4.018, 6.969, 7.694], [9.599, 9.947, 3.984], [10.726, 2.739, 2.076], [8.243, 9.8, 1.621], [0.372, 0.115, 6.433], [4.28, 0.428, 6.204], [3.469, 6.658, 10.318], [7.677, 4.617, 0.946], [3.446, 9.506, 9.495], [9.623, 2.686, 10.762], [6.89, 7.192, 0.225], [1.683, 6.328, 1.447], [3.044, 3.999, 7.788], [2.788, 9.908, 1.214]], "Ta": [[2.804, 7.894, 8.99], [10.16, 5.815, 3.625], [5.036, 8.063, 3.708], [2.431, 10.733, 6.253], [6.712, 3.602, 7.698], [3.162, 5.347, 0.89], [7.982, 7.623, 9.53], [7.213, 10.402, 0.214], [3.555, 5.313, 6.483], [4.482, 3.749, 3.324], [2.782, 2.467, 9.022], [7.919, 6.328, 1.642], [10.074, 3.789, 9.039], [7.714, 2.376, 4.511], [6.123, 0.007, 6.388], [1.409, 2.801, 3.372], [5.723, 7.669, 6.806], [9.657, 9.972, 5.795], [5.372, 2.517, 0.096], [0.543, 1.717, 0.478], [3.422, 0.197, 2.733], [0.149, 6.541, 6.878]]}}, "run_times": ["melt and quench on the learned potential PET-MAD-S 1.6 (with VASP's single points, to correct its pressure), 6 runs (97 to 103 atoms): 4,974 to 9,202 s each on 4 vCPUs (AMD EPYC).", "r²SCAN+rVV10 relaxation in VASP, 6 runs (97 to 103 atoms): 317 to 1,463 s each on 16 vCPUs (AMD EPYC, Intel Xeon).", "r²SCAN response to a field in VASP, 4 runs (97 to 103 atoms): 1,115 to 1,754 s each on 16 vCPUs (AMD EPYC, Intel Xeon).", "r²SCAN+rVV10 force constants in VASP, 4 runs (97 to 103 atoms): 601 to 847 s each on 16 vCPUs (AMD EPYC, Intel Xeon).", "r²SCAN+rVV10 elastic constants in VASP, 6 runs (97 to 103 atoms): 662 to 1,397 s each on 16 vCPUs (AMD EPYC, Intel Xeon).", "HSE06 levels in VASP, 4 runs (97 to 103 atoms): 165 to 269 s each on 16 vCPUs (AMD EPYC, Intel Xeon).", "r²SCAN optical spectrum in VASP, 4 runs (97 to 103 atoms): 478 to 1,072 s each on 16 vCPUs (AMD EPYC, Intel Xeon)."]}